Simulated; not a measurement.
{"formula": "Ce2Ni3Si5", "space_group": "Ibam", "property": "relaxed structure and formation energy", "method": {"name": "r²SCAN", "program": "dft", "known_error": "On alloys and other crystals with few anions or none in our tests, it missed measured formation enthalpies by 0.05 eV per atom and volumes by 1.5% on average."}, "notes": ["A learned potential took the relaxation's first steps, and DFT finished it. No distortion of lower symmetry was looked for, except any that an order of spins or orbitals brings, so the crystal may be unstable against one.", "The hull is built from a list of measured and predicted phases of these elements, in the same method. Most of those were relaxed by a learned potential and then loosely by DFT, which in a few left the potential's cell as it was.", "In our tests the cohesive energies of 22 transition metals missed by 0.4 eV per atom on average, and a compound carries its elements' errors in proportion.", "The states at the Fermi level are averaged over about 0.1 eV.", "A label such as Ni1 counts that element's sites, in the structure's order.", "The formation energy is relative to fcc Ce, ferromagnetic fcc Ni and diamond Si.", "Our list of phases has no other structure of this formula, so none was compared.", "r²SCAN leaves the 4f electron of trivalent Ce at the Fermi level, which can make an insulator a metal. A partly filled 4f shell has several states in r²SCAN, and a calculation can end in one that is up to 0.1 eV per atom above the lowest.", "r²SCAN can give a metal moments that are too large, or that the real one lacks, and can choose the wrong order.", "The moment on Ce is the spin alone, without the orbital moment, which opposes the spin and is usually larger."], "structure": {"cell": {"a": 9.624, "b": 11.296, "c": 5.747}, "sites": [["Ce", "8j", 0.2374, 0.3701, 0], ["Ni", "4a", 0, 0, 0.25], ["Ni", "8j", 0.1117, 0.6334, 0], ["Si", "4b", 0.5, 0, 0.25], ["Si", "8g", 0, 0.2367, 0.25], ["Si", "8j", 0.1458, 0.1091, 0]], "relaxed_in": "r²SCAN", "before_relaxation": {"source": "a calculated one from the Materials Project", "space_group": "Ibam", "cell": {"a": 9.565, "b": 11.35, "c": 5.74}, "sites": [["Ce", "8j", 0.2378, 0.3701, 0], ["Ni", "4a", 0, 0, 0.25], ["Ni", "8j", 0.1115, 0.6334, 0], ["Si", "4b", 0.5, 0, 0.25], ["Si", "8g", 0, 0.2356, 0.25], ["Si", "8j", 0.1478, 0.1091, 0]]}}, "values": {"formation_energy_eV_per_atom": -0.782, "energy_above_hull_meV_per_atom": 0, "cohesive_energy_eV_per_atom": 5.31, "band_gap_eV": 0.0, "states_at_fermi_level_per_eV_per_atom": 0.64, "unenhanced_sommerfeld_coefficient_mJ_per_K2_per_mol_of_atoms": 1.5, "density_g_per_cm3": 6.34, "volume_Å3_per_atom": 15.62, "magnetic_order": "antiferromagnetic", "kind_of_order_is_decided_in_this_method": true, "net_moment_μB_per_formula_unit": 0.0, "dimensions_of_bonding": 3, "is_polar": false, "nearest_neighbours_Å": {"Ni–Si": 2.32, "Ce–Si": 2.92}, "neighbours": {"Ce": "10 Si at 2.92 to 3.15 Å, 7 Ni at 3.04 to 3.36 Å and 2 Ce at 3.96 Å [1 more Si at 3.94 Å]", "Ni1": "6 Si (4 at 2.36 and 2 at 2.67 Å), 2 Ni at 2.87 Å and 4 Ce at 3.26 Å", "Ni2": "5 Si (2 at 2.32, 2 at 2.34 and 1 at 2.35 Å) and 5 Ce at 3.04 to 3.36 Å", "Si1": "4 Ni at 2.34 Å, 4 Si (2 at 2.87 and 2 at 2.97 Å) and 4 Ce at 3.07 Å", "Si2": "3 Ni (2 at 2.32 and 1 at 2.67 Å), 2 Si at 2.47 Å and 4 Ce (2 at 3.09 and 2 at 3.15 Å) [3 more Si at 2.87 to 2.97 Å]", "Si3": "3 Ni (1 at 2.35 and 2 at 2.36 Å), 2 Si at 2.47 Å and 4 Ce (1 at 2.92, 1 at 3.08 and 2 at 3.09 Å)"}, "lowest_mixture_of_other_formulas": [{"formula": "Ce2Ni3Si6", "space_group": "Cmmm", "share_of_atoms": 0.55, "formation_energy_eV_per_atom": -0.723, "structure_is_by_analogy": true}, {"formula": "CeNi2Si2", "space_group": "P4/nmm", "share_of_atoms": 0.25, "formation_energy_eV_per_atom": -0.823, "structure_is_by_analogy": true}, {"formula": "CeNiSi2", "space_group": "Cmcm", "share_of_atoms": 0.2, "formation_energy_eV_per_atom": -0.845, "structure_is_from": "the Materials Project"}], "energy_above_that_mixture_meV_per_atom": -9}, "measured": ["Measurements find no magnetic order, at a low temperature, by magnetic susceptibility (quoted by Gordon et al., Office of Naval Research Technical Report No. 30, 1996).", "The measured Sommerfeld coefficient is about 124 mJ/K² per mole of formula units, from 2 to 20 K, from the heat capacity (Mazumdar et al., Physical Review B, 1992).", "Measured: Sommerfeld coefficient 12.4 mJ/(K² mol of atoms) (roughly, from 2 to 20 K, from the heat capacity)."], "notes_on_the_results": {"notes": ["The CeNi₂Si₂ in the mixture lies 16 meV per atom below a measured form, which is in space group I4/mmm (COD 1526699).", "The relaxed crystal is itself among the listed phases, one from the Materials Project, and the Materials Project or the COD lists a sample in its space group."]}, "run_times": {"relaxation_and_ground_state": ["r²SCAN single point, 3 runs (20 atoms): from 51 s (144 k-points, light settings) to 12 min (288 k-points, spin-polarised) on 4 vCPUs, summing to 18 min.", "r²SCAN single point, 12 runs (spin-polarised): from 76 s (20 atoms, 144 k-points, light settings) to 8.6 min (40 atoms, 144 k-points) on 16 vCPUs (AMD EPYC), summing to 33 min.", "r²SCAN relaxation (20 atoms, 144 k-points, spin-polarised, 7 steps): 26 min on 4 vCPUs (AMD EPYC 7R43).", "r²SCAN single point with band energies (40 atoms, 144 k-points, bands at 87 k-points, spin-polarised): 8.4 min on 16 vCPUs (AMD EPYC).", "Together these used 14 vCPU-hours."]}}